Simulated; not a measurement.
{"formula": "ScF3", "space_group": "Pm-3m", "property": "point defect", "of": {"defect": "Mg on Sc's site"}, "method": {"name": "HSE06 supercell at one k-point, with the atoms held where r²SCAN left them after a search in PBEsol, and corrected for its size", "program": "VASP 6.6.1, with our DFT code for the band gap and the permittivities, and pydefect 0.10.1 for the correction", "known_error": "Only two deep acceptors' levels were checked, which were 0.06 and 0.13 eV deeper than measured; it binds localised holes less deeply than our study in r²SCAN, by up to 2 eV in the widest gaps."}, "notes": ["Only the nearest neighbours are listed, so longer bonds may be left out.", "The remaining notes are on the crystal's structure and ground state.", "The gap of a halide in r²SCAN is typically 25 to 35% too narrow, by our tests."], "caution": "Some of these results are doubtful; see the notes after them.", "values": {"host_band_gap_eV": 8.8, "stable_charges": [0, -1], "further_charges_may_be_stable": true, "transition_levels": [{"charges": "0/-1", "above_valence_band_eV": 0.98, "below_conduction_band_eV": 7.82}]}, "structure": {"cell": {"a": 4.03}, "sites": [["Sc", "1a", 0, 0, 0], ["F", "3d", 0.5, 0, 0]], "relaxed_in": "r²SCAN", "starting_structure": "a calculated one from the Materials Project"}, "ground_state": {"method": "r²SCAN", "program": "our DFT code", "energy_above_hull_meV_per_atom": 0, "magnetic_order": "none"}, "notes_on_the_results": {"notes": ["Charges from +3 to −1 were calculated, in a supercell of 48 atoms whose images lie 9.9 Å apart. There, at one mean-value k-point, away from Γ, VASP relaxed 17 defect structures with PBEsol, and then, with r²SCAN, the best at each charge that the defect held. A relaxation stops, often at its first step in the second functional, once it is predicted to gain under 4 meV more in the first or 8 meV in the second, and that gain is counted. One that runs out of steps may have up to 50 meV left. The size correction (after Kumagai and Oba) uses a static permittivity of 7.4.", "VASP then ran HSE06 on two of the defect's structures and on the perfect cell, with the atoms held. Those are the states that were stable in r²SCAN or might become so, and the hybrid hasn't tested any other charge. The valence-band top is the perfect cell's highest level, moved by r²SCAN's step from its k-point to the true top, and the gap of 8.8 eV is HSE06's by our DFT code.", "As the Fermi level rises through the gap, the defect's charge goes from 0 to −1. (0/−1) lies 0.98 eV above the valence-band top and 7.82 eV below the conduction-band bottom. No positive state was found to be stable in the gap (but no starting structure put a second hole into the first one's distortion).", "Counting from the valence-band top, the study from r²SCAN's energies, in the same gap, has (0/−1) at 2.74 eV. That study's energy at a charge of 0 isn't plain r²SCAN's, whose self-interaction tends to spread a carrier. The trapped hole's energy is taken from its orbital, as calculated in the same structure without that carrier.", "At a charge of −1, it has 6 F at 1.99 Å, where Sc had 6 F at 2.02 Å. At a charge of 0, with one unpaired electron and 77% of the atoms' spin on one F, it has 6 F at 1.87 to 2.13 Å, where Sc had 6 F at 2.02 Å.", "With self-interaction taken out, the study in r²SCAN traps a hole 2.74 eV from the valence-band top, at a charge of 0. Methods can differ by half an eV or more on such a carrier, even on one structure.", "HSE06 often makes so wide a gap too narrow, by a few tenths of an eV or, in the widest, by over 2 eV, so levels may lie further from one edge or both than is given, and one just inside the true gap may be missed.", "The remaining notes are on the crystal's structure and ground state.", "The crystal's relaxation began in space group R32 with 4 atoms in the primitive cell, and ended within 0.03 Å of the higher symmetry of space group Pm-3m."]}, "run_times": {"this_property": ["Our DFT code, r²SCAN single point (4 atoms, 128 k-points): 5 s on 4 vCPUs (AMD EPYC).", "Our DFT code, HSE06 single point with band energies (4 atoms, 5×5×5 k-mesh, bands at 1 k-point): 17 s on 16 vCPUs (AMD EPYC).", "Our DFT code, r²SCAN single point with band energies (4 atoms, 7×7×7 k-mesh, bands at 4 k-points): 3 s on 4 vCPUs (AMD EPYC).", "Our DFT code, r²SCAN DFPT Γ-point phonons, permittivity and Born charges with their ground state (4 atoms, 128 k-points, further k-points of its own for the field's response): 9 s on 4 vCPUs (AMD EPYC).", "pydefect, finite-size charge corrections, 22 runs: 2 to 3 s each on 4 vCPUs (AMD EPYC), summing to 58 s.", "Its runs, timed or not, include those on the perfect crystal, and the semilocal search for the defect's structures."]}}